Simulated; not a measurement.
{"series": "recombinative desorption, as the site's atoms change (reaction: Cl* + H* → HCl(g); crystal: Si; face: (001)-2×1; cover of the other sites: H; site: neighbouring atoms of two dimers in one row)", "what_changes": "the site's atoms", "about": "These values are gathered from the members' own records, and the series may have further members that aren't given here. A pair of members is compared in the methods that have both. The methods disagree on it if two put it in opposite orders, each by more than any stated margin, and it's otherwise too close to tell if one is within that margin. Signs are counted likewise. A percentage is null where the mean size is within the margin. Agreement between methods doesn't show that they're right.", "quantities": [{"quantity": "the barrier from the lowest earlier minimum on the surface to the saddle, in eV", "methods_and_checks": [{"for": ["at neighbouring atoms of two dimers in one row (Ge–Cl and Ge–H)", "at neighbouring atoms of two dimers in one row (Si–Cl and C–H)", "at neighbouring atoms of two dimers in one row (Si–Cl and Si–H)"], "about": "Plane-wave PAW DFT on slabs in the DFT code, with no zero-point terms. A learned potential proposed the structures, r²SCAN+rVV10 converged them, and any other method is a single point on those. This sort of step missed our check against measurements. Against 6 measured barriers to the desorption of H₂ from Si, Ge and diamond, and of HCl and HBr from Ge, with zero-point terms added and the lowest of our mechanisms for each, r²SCAN+rVV10 was off by 0.33 eV on average (15% of their mean size), and too high in 4. On the same structures the error was 0.34 eV (15%) in HSE06-D3(BJ), 0.43 eV (19%) in rev-vdW-DF2, 0.49 eV (21%) in RPBE. Of 8 differences over 0.3 eV between those cases, r²SCAN+rVV10 had the right sign in 8, and was off by 0.63 eV (39%) on average. Most of the references rest on desorption peaks with an assumed prefactor, and are uncertain by about 15%. The largest misses, on diamond, are each for one mechanism. RPBE has no dispersion term, so can put a state that dispersion binds, as it does a large adsorbed molecule, far too high. The methods' agreement is therefore also counted without it."}, {"for": ["at neighbouring atoms of two dimers in one row (Si–Cl and Ge–H)", "at neighbouring atoms of two dimers in one row (Si–Cl and Sn–H)"], "about": "Plane-wave PAW DFT on slabs in the DFT code, with no zero-point terms. A learned potential proposed the structures, r²SCAN+rVV10 converged them, and any other method is a single point on those. This sort of step missed our check against measurements. Against 6 measured barriers to the desorption of H₂ from Si, Ge and diamond, and of HCl and HBr from Ge, with zero-point terms added and the lowest of our mechanisms for each, r²SCAN+rVV10 was off by 0.33 eV on average (15% of their mean size), and too high in 4. On the same structures the error was 0.34 eV (15%) in HSE06-D3(BJ), 0.43 eV (19%) in rev-vdW-DF2, 0.49 eV (21%) in RPBE. Of 8 differences over 0.3 eV between those cases, r²SCAN+rVV10 had the right sign in 8, and was off by 0.63 eV (39%) on average. Most of the references rest on desorption peaks with an assumed prefactor, and are uncertain by about 15%. The largest misses, on diamond, are each for one mechanism. RPBE has no dispersion term, so can put a state that dispersion binds, as it does a large adsorbed molecule, far too high. The methods' agreement is therefore also counted without it. A value “on a cluster” is a hybrid's on the slab, corrected to the named method on a cluster that is cut from it, and so isn't independent of that hybrid's."}], "members": [{"member": "at neighbouring atoms of two dimers in one row (Ge–Cl and Ge–H)", "note": "No path was found."}, {"member": "at neighbouring atoms of two dimers in one row (Si–Cl and C–H)", "note": "Its own record lists a doubt. Its saddle is very loose, or another motion's.", "r²SCAN+rVV10": 3.38, "HSE06-D3(BJ)": 3.47, "rev-vdW-DF2": 3.27, "RPBE": 3.29}, {"member": "at neighbouring atoms of two dimers in one row (Si–Cl and Ge–H)", "note": "The path rises with no saddle."}, {"member": "at neighbouring atoms of two dimers in one row (Si–Cl and Si–H)", "note": "No path was found."}, {"member": "at neighbouring atoms of two dimers in one row (Si–Cl and Sn–H)", "note": "Its own record lists a doubt. Its saddle is very loose, or another motion's.", "r²SCAN+rVV10": 2.25, "CCSD(T) on a cluster": 2.31, "HSE06-D3(BJ)": 2.23, "rev-vdW-DF2": 1.93, "RPBE": 1.92, "ωB97M-V on a cluster": 2.36}], "agreement": {"margin": 0.03, "all methods but RPBE and CCSD(T) on a cluster and ωB97M-V on a cluster": {"on_each_member's_sign": {"agree": 2, "disagree": 0}, "on_each_pair's_order": {"agree": 1, "disagree": 0}}, "all methods": {"on_each_member's_sign": {"agree": 2, "disagree": 0}, "on_each_pair's_order": {"agree": 1, "disagree": 0}}, "HSE06-D3(BJ) against r²SCAN+rVV10": {"on_each_member's_sign": {"agree": 2, "disagree": 0}, "on_each_pair's_order": {"agree": 1, "disagree": 0}, "mean_difference": 0.035, "mean_absolute_difference_as_percent_of_the_mean_size": 2.0, "mean_absolute_difference_in_changes_between_members_as_percent_of_their_mean_size": 9.7}, "rev-vdW-DF2 against r²SCAN+rVV10": {"on_each_member's_sign": {"agree": 2, "disagree": 0}, "on_each_pair's_order": {"agree": 1, "disagree": 0}, "mean_difference": -0.215, "mean_absolute_difference_as_percent_of_the_mean_size": 7.6, "mean_absolute_difference_in_changes_between_members_as_percent_of_their_mean_size": 18.6}, "RPBE against r²SCAN+rVV10": {"on_each_member's_sign": {"agree": 2, "disagree": 0}, "on_each_pair's_order": {"agree": 1, "disagree": 0}, "mean_difference": -0.21, "mean_absolute_difference_as_percent_of_the_mean_size": 7.5, "mean_absolute_difference_in_changes_between_members_as_percent_of_their_mean_size": 21.2}}}, {"quantity": "the largest rise on the whole way from the reactants to the products, any desorption included, in eV", "methods_and_checks": [{"for": ["at neighbouring atoms of two dimers in one row (Ge–Cl and Ge–H)", "at neighbouring atoms of two dimers in one row (Si–Cl and C–H)", "at neighbouring atoms of two dimers in one row (Si–Cl and Si–H)"], "about": "Plane-wave PAW DFT on slabs in the DFT code, with no zero-point terms. A learned potential proposed the structures, r²SCAN+rVV10 converged them, and any other method is a single point on those. This sort of step missed our check against measurements. Against 6 measured barriers to the desorption of H₂ from Si, Ge and diamond, and of HCl and HBr from Ge, with zero-point terms added and the lowest of our mechanisms for each, r²SCAN+rVV10 was off by 0.33 eV on average (15% of their mean size), and too high in 4. On the same structures the error was 0.34 eV (15%) in HSE06-D3(BJ), 0.43 eV (19%) in rev-vdW-DF2, 0.49 eV (21%) in RPBE. Of 8 differences over 0.3 eV between those cases, r²SCAN+rVV10 had the right sign in 8, and was off by 0.63 eV (39%) on average. Most of the references rest on desorption peaks with an assumed prefactor, and are uncertain by about 15%. The largest misses, on diamond, are each for one mechanism. RPBE has no dispersion term, so can put a state that dispersion binds, as it does a large adsorbed molecule, far too high. The methods' agreement is therefore also counted without it."}, {"for": ["at neighbouring atoms of two dimers in one row (Si–Cl and Ge–H)", "at neighbouring atoms of two dimers in one row (Si–Cl and Sn–H)"], "about": "Plane-wave PAW DFT on slabs in the DFT code, with no zero-point terms. A learned potential proposed the structures, r²SCAN+rVV10 converged them, and any other method is a single point on those. This sort of step missed our check against measurements. Against 6 measured barriers to the desorption of H₂ from Si, Ge and diamond, and of HCl and HBr from Ge, with zero-point terms added and the lowest of our mechanisms for each, r²SCAN+rVV10 was off by 0.33 eV on average (15% of their mean size), and too high in 4. On the same structures the error was 0.34 eV (15%) in HSE06-D3(BJ), 0.43 eV (19%) in rev-vdW-DF2, 0.49 eV (21%) in RPBE. Of 8 differences over 0.3 eV between those cases, r²SCAN+rVV10 had the right sign in 8, and was off by 0.63 eV (39%) on average. Most of the references rest on desorption peaks with an assumed prefactor, and are uncertain by about 15%. The largest misses, on diamond, are each for one mechanism. RPBE has no dispersion term, so can put a state that dispersion binds, as it does a large adsorbed molecule, far too high. The methods' agreement is therefore also counted without it. A value “on a cluster” is a hybrid's on the slab, corrected to the named method on a cluster that is cut from it, and so isn't independent of that hybrid's."}], "members": [{"member": "at neighbouring atoms of two dimers in one row (Ge–Cl and Ge–H)", "note": "No path was found."}, {"member": "at neighbouring atoms of two dimers in one row (Si–Cl and C–H)", "note": "Its own record lists a doubt.", "r²SCAN+rVV10": 3.59, "HSE06-D3(BJ)": 3.72, "rev-vdW-DF2": 3.46, "RPBE": 3.29}, {"member": "at neighbouring atoms of two dimers in one row (Si–Cl and Ge–H)", "note": "No saddle was found. Its own record lists a doubt.", "r²SCAN+rVV10": 2.86, "HSE06-D3(BJ)": 2.87, "rev-vdW-DF2": 2.74, "RPBE": 2.4}, {"member": "at neighbouring atoms of two dimers in one row (Si–Cl and Si–H)", "note": "No path was found."}, {"member": "at neighbouring atoms of two dimers in one row (Si–Cl and Sn–H)", "note": "Its own record lists a doubt.", "r²SCAN+rVV10": 2.55, "HSE06-D3(BJ)": 2.55, "rev-vdW-DF2": 2.21, "RPBE": 1.92, "ωB97M-V on a cluster": 2.73}], "agreement": {"margin": 0.03, "all methods but RPBE and ωB97M-V on a cluster": {"on_each_member's_sign": {"agree": 3, "disagree": 0}, "on_each_pair's_order": {"agree": 3, "disagree": 0}}, "all methods": {"on_each_member's_sign": {"agree": 3, "disagree": 0}, "on_each_pair's_order": {"agree": 3, "disagree": 0}}, "HSE06-D3(BJ) against r²SCAN+rVV10": {"on_each_member's_sign": {"agree": 3, "disagree": 0}, "on_each_pair's_order": {"agree": 3, "disagree": 0}, "mean_difference": 0.0467, "mean_absolute_difference_as_percent_of_the_mean_size": 1.6, "mean_absolute_difference_in_changes_between_members_as_percent_of_their_mean_size": 12.5}, "rev-vdW-DF2 against r²SCAN+rVV10": {"on_each_member's_sign": {"agree": 3, "disagree": 0}, "on_each_pair's_order": {"agree": 3, "disagree": 0}, "mean_difference": -0.197, "mean_absolute_difference_as_percent_of_the_mean_size": 6.6, "mean_absolute_difference_in_changes_between_members_as_percent_of_their_mean_size": 21.2}, "RPBE against r²SCAN+rVV10": {"on_each_member's_sign": {"agree": 3, "disagree": 0}, "on_each_pair's_order": {"agree": 3, "disagree": 0}, "mean_difference": -0.463, "mean_absolute_difference_as_percent_of_the_mean_size": 15.4, "mean_absolute_difference_in_changes_between_members_as_percent_of_their_mean_size": 31.7}}}, {"quantity": "the reaction energy, in eV", "methods_and_checks": [{"for": ["at neighbouring atoms of two dimers in one row (Ge–Cl and Ge–H)", "at neighbouring atoms of two dimers in one row (Si–Cl and C–H)", "at neighbouring atoms of two dimers in one row (Si–Cl and Si–H)"], "about": "Plane-wave PAW DFT on slabs in the DFT code, with no zero-point terms. A learned potential proposed the structures, r²SCAN+rVV10 converged them, and any other method is a single point on those. This sort of step missed our check against measurements. Against 6 measured barriers to the desorption of H₂ from Si, Ge and diamond, and of HCl and HBr from Ge, with zero-point terms added and the lowest of our mechanisms for each, r²SCAN+rVV10 was off by 0.33 eV on average (15% of their mean size), and too high in 4. On the same structures the error was 0.34 eV (15%) in HSE06-D3(BJ), 0.43 eV (19%) in rev-vdW-DF2, 0.49 eV (21%) in RPBE. Of 8 differences over 0.3 eV between those cases, r²SCAN+rVV10 had the right sign in 8, and was off by 0.63 eV (39%) on average. Most of the references rest on desorption peaks with an assumed prefactor, and are uncertain by about 15%. The largest misses, on diamond, are each for one mechanism. RPBE has no dispersion term, so can put a state that dispersion binds, as it does a large adsorbed molecule, far too high. The methods' agreement is therefore also counted without it."}, {"for": ["at neighbouring atoms of two dimers in one row (Si–Cl and Ge–H)", "at neighbouring atoms of two dimers in one row (Si–Cl and Sn–H)"], "about": "Plane-wave PAW DFT on slabs in the DFT code, with no zero-point terms. A learned potential proposed the structures, r²SCAN+rVV10 converged them, and any other method is a single point on those. This sort of step missed our check against measurements. Against 6 measured barriers to the desorption of H₂ from Si, Ge and diamond, and of HCl and HBr from Ge, with zero-point terms added and the lowest of our mechanisms for each, r²SCAN+rVV10 was off by 0.33 eV on average (15% of their mean size), and too high in 4. On the same structures the error was 0.34 eV (15%) in HSE06-D3(BJ), 0.43 eV (19%) in rev-vdW-DF2, 0.49 eV (21%) in RPBE. Of 8 differences over 0.3 eV between those cases, r²SCAN+rVV10 had the right sign in 8, and was off by 0.63 eV (39%) on average. Most of the references rest on desorption peaks with an assumed prefactor, and are uncertain by about 15%. The largest misses, on diamond, are each for one mechanism. RPBE has no dispersion term, so can put a state that dispersion binds, as it does a large adsorbed molecule, far too high. The methods' agreement is therefore also counted without it. A value “on a cluster” is a hybrid's on the slab, corrected to the named method on a cluster that is cut from it, and so isn't independent of that hybrid's."}], "members": [{"member": "at neighbouring atoms of two dimers in one row (Ge–Cl and Ge–H)", "r²SCAN+rVV10": 2.39, "HSE06-D3(BJ)": 2.42, "rev-vdW-DF2": 2.24, "RPBE": 1.92}, {"member": "at neighbouring atoms of two dimers in one row (Si–Cl and C–H)", "note": "Its own record lists a doubt.", "r²SCAN+rVV10": 3.59, "HSE06-D3(BJ)": 3.72, "rev-vdW-DF2": 3.46, "RPBE": 3.16}, {"member": "at neighbouring atoms of two dimers in one row (Si–Cl and Ge–H)", "note": "Its own record lists a doubt.", "r²SCAN+rVV10": 2.86, "HSE06-D3(BJ)": 2.87, "rev-vdW-DF2": 2.74, "RPBE": 2.4}, {"member": "at neighbouring atoms of two dimers in one row (Si–Cl and Si–H)", "r²SCAN+rVV10": 3.16, "HSE06-D3(BJ)": 3.15, "rev-vdW-DF2": 3.1, "RPBE": 2.75, "ωB97M-V": 3.51}, {"member": "at neighbouring atoms of two dimers in one row (Si–Cl and Sn–H)", "note": "Its own record lists a doubt.", "r²SCAN+rVV10": 2.55, "HSE06-D3(BJ)": 2.55, "rev-vdW-DF2": 2.21, "RPBE": 1.89, "ωB97M-V on a cluster": 2.73}], "agreement": {"margin": 0.03, "all methods but RPBE and ωB97M-V on a cluster": {"on_each_member's_sign": {"agree": 5, "disagree": 0}, "on_each_pair's_order": {"agree": 9, "disagree": 0, "too_close_to_tell": 1}}, "all methods": {"on_each_member's_sign": {"agree": 5, "disagree": 0}, "on_each_pair's_order": {"agree": 9, "disagree": 0, "too_close_to_tell": 1}}, "HSE06-D3(BJ) against r²SCAN+rVV10": {"on_each_member's_sign": {"agree": 5, "disagree": 0}, "on_each_pair's_order": {"agree": 10, "disagree": 0}, "mean_difference": 0.032, "mean_absolute_difference_as_percent_of_the_mean_size": 1.2, "mean_absolute_difference_in_changes_between_members_as_percent_of_their_mean_size": 10.3}, "rev-vdW-DF2 against r²SCAN+rVV10": {"on_each_member's_sign": {"agree": 5, "disagree": 0}, "on_each_pair's_order": {"agree": 9, "disagree": 0, "too_close_to_tell": 1}, "mean_difference": -0.16, "mean_absolute_difference_as_percent_of_the_mean_size": 5.5, "mean_absolute_difference_in_changes_between_members_as_percent_of_their_mean_size": 19.6}, "RPBE against r²SCAN+rVV10": {"on_each_member's_sign": {"agree": 5, "disagree": 0}, "on_each_pair's_order": {"agree": 9, "disagree": 0, "too_close_to_tell": 1}, "mean_difference": -0.486, "mean_absolute_difference_as_percent_of_the_mean_size": 16.7, "mean_absolute_difference_in_changes_between_members_as_percent_of_their_mean_size": 17.9}}}]}